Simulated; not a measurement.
{"formula": "NiTeO4", "space_group": "P2/m", "property": "electric field gradients and quadrupole couplings", "method": {"name": "r²SCAN+U+rVV10 (U = 2.4 eV on Ni)", "program": "our DFT code", "known_error": "In our tests on 74 crystals, none a known magnet or with a U, 83 quadrupole couplings lay typically 10% from the measured ones, but small ones can be far off, and in four salts with nearly degenerate d orbitals Fe's Mössbauer splittings were mostly 1.6 to 3 times too large."}, "notes": ["The gradients are for atoms at rest. Vzz is the tensor's principal value of largest size. A coupling is the size of eQVzz/h, for the isotope's tabulated quadrupole moment Q (Stone, IAEA, INDC(NDS)-0833, 2021). A site's number counts its element's sites in the structure's order.", "Spin–orbit coupling is left out, which can move the gradients at and beside Te. In our tests it moved some heavy elements' by next to nothing, and Bi's in Bi₂Se₃ by over half.", "The gradient at Ni is less sure than the known error says. In our repeats of gradients over 0.3 × 10²¹ V/m² that passed our other checks, our DFT code's and VASP's sizes differed by over a quarter at 17 of 48 sites of Ni and 12 of 44 of Ir, against 4% of all others.", "The gradients are those of the magnetic state, whose order, uneven filling of the orbitals or slight distortion can give a site a gradient or an asymmetry that the structure's symmetry forbids. Where it makes a site's atoms differ, the largest is given. An NQR line leaves out the hyperfine field of that order, which would split it.", "The remaining notes are on the crystal's structure and ground state.", "In our tests on oxides of divalent Mn or Ni, the gap in r²SCAN with a U was mostly too narrow, by up to 1.8 eV.", "r²SCAN+U+rVV10 can choose the wrong magnetic order, or give one to a crystal that really has none."], "caution": "Some of these results are doubtful; see the notes after them.", "values": {"sites": {"Ni": {"Vzz_1e21_V_per_m2": 6.88, "asymmetry": 0.03, "isotope": "61Ni", "quadrupole_coupling_size_MHz": 26.9, "highest_NQR_line_MHz": 13.5}, "Te": {"Vzz_1e21_V_per_m2": -25.5, "asymmetry": 0.48}, "O1": {"Vzz_1e21_V_per_m2": 10.4, "asymmetry": 1.0, "isotope": "17O", "quadrupole_coupling_size_MHz": 6.41, "highest_NQR_line_MHz": 1.7}, "O2": {"Vzz_1e21_V_per_m2": 13.4, "asymmetry": 0.21, "Vzz_axis": "towards a neighbouring Te", "isotope": "17O", "quadrupole_coupling_size_MHz": 8.27, "highest_NQR_line_MHz": 2.46}}}, "structure": {"cell": {"a": 4.706, "b": 3.061, "c": 5.292, "beta": 110.82}, "sites": [["Ni", "1a", 0, 0, 0], ["Te", "1f", 0, 0.5, 0.5], ["O", "2m", 0.2397, 0, 0.7201], ["O", "2n", 0.2062, 0.5, 0.2553]], "relaxed_in": "r²SCAN+U+rVV10 (U = 2.4 eV on Ni)", "starting_structure": "a calculated one from the Alexandria database"}, "ground_state": {"method": "r²SCAN+U+rVV10", "program": "our DFT code", "energy_above_hull_meV_per_atom": 159, "magnetic_order": "antiferromagnetic"}, "notes_on_the_results": {"notes": ["By Löwdin's projections, O1's p orbital along the axis of Vzz holds 1.49 electrons, and the two across it 1.76 each on average; O2's p orbital along the axis of Vzz holds 1.46 electrons, and the two across it 1.81 each on average. These counts move charge from anions to cations, so they compare only between sites with like neighbours, and to about 0.03 electron. In our tests such counts followed large changes of a gradient, but not always those of about 10%.", "Where the asymmetry is near 1, Vzz's sign and axis say little.", "The remaining notes are on the crystal's structure and ground state.", "The crystal lies 159 meV per atom above another structure of this formula, one from the Materials Project in space group P2_1/c."]}, "run_times": {"this_property": ["Our DFT code, r²SCAN+U+rVV10 single point with electric field gradients (12 atoms, 252 k-points, spin-polarised): 15 s on 16 vCPUs (AMD EPYC).", "Our DFT code, r²SCAN+U+rVV10 single point (12 atoms, 252 k-points, spin-polarised): 17 s on 16 vCPUs (AMD EPYC).", "Together these used 8.5 vCPU-minutes."]}}